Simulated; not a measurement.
{"fragment": "CNH2", "formula": "CH2N", "face": "NiSi(111)", "about": "Part of a network of reactions for the thermal atomic layer deposition of NiSi on itself. The slab was cut from the crystal at rev-vdW-DF2's lattice (a = 5.156, b = 3.364, c = 5.600 Å), and is 8.2 Å thick, with its lowest 57% of atoms held and Ni and Si outermost. In rev-vdW-DF2 it had the lowest surface energy, by only 1 to 3%, of 39 endings of 9 low-index faces that aren't polar, each in its smallest cell, at chemical potentials midway between those of the film's equilibria with its two neighbouring solids. In rev-vdW-DF2's tests of this slab with Cl, CO and an adatom, a finer k-mesh than the energies' moved an energy of adsorption by up to 0.01 eV (0.8%), a wider cell (where the site was the same) by 0.009 eV (0.7%), and more held layers by 0.03 eV (2.3%), where the percentages are of those energies' mean size.", "method": "Plane-wave PAW DFT. rev-vdW-DF2 made the structures and vibrations, from starts that learned potentials proposed, and r²SCAN+rVV10, optB88-vdW and RPBE are single points on those structures. optB88-vdW is close kin to rev-vdW-DF2, so their agreement shows little, and RPBE has no dispersion, so it binds large fragments too weakly. A star marks what is adsorbed. Each fragment is alone in its cell on a clean face, where a film that grows is crowded and rough. Energies are electronic, with no zero-point energy unless they say so. The slab is Ni42Si48, with its lowest 51 atoms held, in a cell of 1.16 nm² by 25 Å, with a dipole correction. Its k-mesh is 2×2 shifted for structures and 3×3 shifted for energies, which are extrapolated from a Gaussian smearing of 0.2 eV. Each energy had a search for lower electronic states. rev-vdW-DF2's also tested for a magnet, and the other methods have spin only where it found one. Free molecules and solids were relaxed in rev-vdW-DF2 too, in cells and meshes of their own, and each method has one cutoff for them and the slab. Atoms count as bonded within 1.22 times the sum of their covalent radii plus 0.1 Å, and hollows of different stacking aren't told apart. Wavenumbers are with the slab held still, so by the reduced mass the stretch of a bond to one of its atoms is too low, by up to about half where that atom is much the lighter.", "search": "The learned potential PET-MAD relaxed 40 starts, which were made by docking it at random sites. It then tried 16 changes to the lowest. Another learned potential relaxed 96 more starts. DFT relaxed 5 of the proposed structures.", "known_errors": ["Against 9 binding energies of H, O and small molecules on Ru, Rh and Ir, derived from measurements, the mean absolute error was 0.33 eV (29% of the mean size) in rev-vdW-DF2, 0.49 (43%) in r²SCAN+rVV10, 0.33 (29%) in optB88-vdW and 0.29 (25%) in RPBE. In rev-vdW-DF2, all of them were too strong. RPBE's error is mostly that of NH₃ and two alkanes, which it binds too weakly or not at all. In rev-vdW-DF2, 7 differences between them of over 0.2 eV (0.61 on average) were 25% off, and 100% had the right sign. So rev-vdW-DF2 missed our pass mark (0.2 eV and 25%, with differences under 50% off and 85% right in sign). Trends between faces are barely tested. No measured case had a halogen, a precursor or a large ligand, or was on Mo or a compound.", "A random 75 early fragments were searched again, about three times as hard and from another seed. In rev-vdW-DF2 that found a state over 0.1 eV lower (3% of a mean formation energy) in 6 of them, by at most 0.8 eV. The larger ones among them had had about 50 to 65 starts on PET-MAD, where later ones have 112."], "formation_energy_eV": {"reaction": "CH4(g) + NH3(g) → CNH2* + 2.5 H2(g)", "rev-vdW-DF2": 1.34, "r²SCAN+rVV10": 1.34, "optB88-vdW": 1.38, "RPBE": 2.16, "range": "0.82 eV, 53% of their mean size (0.04 eV without RPBE)", "signs": "agree"}, "in_rev-vdW-DF2": {"bonded": "C to 1 Ni and 2 Si; N to 1 Si", "bonds_to_the_slab_Å": {"C1–Si(s)": [1.86, 1.88], "C1–Ni(s)": [2.09], "N2–Si(s)": [1.98]}, "own_bonds_Å": {"C1–N2": 1.5, "N2–H3": 1.03, "N2–H4": 1.04}, "bader_charge_e": -1.68, "bader_charges_e": {"C1": -1.26, "N2": -1.2, "H3": 0.4, "H4": 0.39}, "work_function_eV": {"clean": 4.92, "with_it": 4.32}, "d_band_centre_of_the_bonded_atoms_when_clean_eV": -2.19, "largest_move_of_a_slab_atom_Å": 0.34, "wavenumbers_cm-1": "237 312 395 436 634 733 932 1083 1139 1512 3172 3351", "poses_and_their_eV_above_it_on_the_structures_mesh": [["C to 1 Ni and 2 Si; N to 1 Si", 0.0], ["C to 2 Si", 0.21], ["C to 2 Si", 0.28], ["C to 1 Ni and 2 Si", 0.32], ["C to 1 Ni and 2 Si; N to 1 Si", 0.35]], "structure_Å": "C1 0.00 0.00 0.36; N2 0.27 -1.15 1.28; H3 0.74 -0.87 2.15; H4 -0.62 -1.62 1.51; Ni(s) 0.49 -0.69 -1.55; Si(s) -1.64 0.23 -0.48; Si(s) 1.50 0.96 -0.23; Si(s) 1.31 -2.22 -0.02"}, "run_times": ["a search for a fragment's poses with the learned potential PET-MAD (94 atoms): 205 s on 16 vCPUs (AMD EPYC).", "relaxations with a learned potential, and not DFT (94 atoms): 5 s on one shared H100.", "rev-vdW-DF2 relaxation of a slab, 6 runs (90 to 94 atoms): 40 to 210 s each on 16 vCPUs (AMD EPYC).", "rev-vdW-DF2 single point on a slab, with a search for lower electronic states, 3 runs (90 to 94 atoms): 27 to 434 s each on 16 vCPUs (AMD EPYC).", "r²SCAN+rVV10 single point on a slab, with a search for lower electronic states, 2 runs (90 to 94 atoms): 126 to 224 s each on 16 vCPUs (AMD EPYC).", "optB88-vdW single point on a slab, with a search for lower electronic states, 2 runs (90 to 94 atoms): 44 to 68 s each on 16 vCPUs (AMD EPYC).", "RPBE single point on a slab, with a search for lower electronic states, 2 runs (90 to 94 atoms): 29 to 65 s each on 16 vCPUs (AMD EPYC).", "rev-vdW-DF2 force constants of an adsorbate by finite differences in the DFT code (94 atoms): 527 s on 16 vCPUs (AMD EPYC)."]}